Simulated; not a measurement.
{"formula": "Cs2CrPu2Se6", "space_group": "C2/m", "property": "orbital make-up of the electronic states", "method": {"name": "r²SCAN+rVV10, with Löwdin's projections of the states", "program": "our DFT code", "known_error": "In our tests on 61 crystals, our DFT code and VASP agreed within 0.05 eV on a centre and 1 point on a share nine times in ten, but another choice of orbitals often changes a share by 10 to 60% of itself, and typically moves a centre by 0.1 eV, or by 0.3 for an early metal's d and 0.7 for a metal's p."}, "notes": ["Our DFT code projects the states on free atoms' orbitals, made orthogonal by Löwdin's method, and our own script averages over energy, so counts and shares are approximate.", "A shell's centre is the mean energy of the middle 80% of its filled states, over all its element's atoms, and its marks are the means around their 10% and 90% points. Its count includes its share of the bonds, so a formally empty shell has one too.", "Energies are from the Fermi level, and states are counted down to −12 eV, or −17 for Cs 5p, Cr 3d, Pu 6d and Se 4p. A shell may have gaps between its marks, so its centre is a mean and needn't be a level. Weight in a distant band can pull a mark far out, and the centre too.", "In reality the 5f states of Pu are much changed by spin–orbit coupling and by correlation, which are left out, so their figures are only a rough guide.", "Densities of states are of both spins, and are converged to about 5%, except beside narrow peaks and in dips. Those at the Fermi level are averaged over about 0.1 eV, so beside a steep edge they take in its tail.", "The empty d shell of Cs isn't projected on, though those of Ca, Sr and Ba are. So the other atoms' figures take in part of that weight, and can read up to about a fifth higher than they would beside one of those three.", "The rest of the states lies in shells that aren't named, such as most elements' outer s, or in no orbital, as between the atoms. Most metals' empty p shells aren't projected on, so their neighbours' counts and shares take in part of that weight.", "The d shell of Pu is wide enough to take in part of the neighbours' states, so its weight in the filled states and at the Fermi level can be too high.", "These states are calculated without spin–orbit coupling, which would split Cs 5p and Se 4p.", "The remaining notes are on the crystal's structure and ground state.", "A partly filled 5f shell has several states in r²SCAN, and a calculation can end in one that is up to 0.1 eV per atom above the lowest, with another gap and another ranking of the magnetic orders.", "Without a U, r²SCAN+rVV10 can turn an insulating sulfide or selenide with moments into a metal, as r²SCAN did GaV₄S₈ in our tests, though most such metals had no gap in HSE06 either.", "r²SCAN+rVV10 can give a metal moments that are too large, or that the real one lacks, and can choose the wrong order."], "caution": "The crystal's structure or ground state is in some doubt; see the notes after the results.", "structure": {"cell": {"a": 7.159, "b": 11.895, "c": 8.761, "beta": 105.74}, "sites": [["Cs", "4g", 0, 0.1752, 0], ["Cr", "2c", 0, 0, 0.5], ["Pu", "4h", 0, 0.3331, 0.5], ["Se", "4i", 0.2394, 0, 0.3223], ["Se", "8j", 0.2177, 0.1533, 0.6778]], "relaxed_in": "r²SCAN+rVV10", "starting_structure": "a calculated one from the Alexandria database"}, "values": {"filled_shells": {"Cs 5p": {"electrons_per_atom": 6.0, "centre_eV": -9.12, "lower_mark_eV": -9.6, "upper_mark_eV": -8.8}, "Cr 3d": {"electrons_per_atom": 4.7, "centre_eV": -2.38, "lower_mark_eV": -3.9, "upper_mark_eV": -1.2}, "Pu 6d": {"electrons_per_atom": 2.2, "centre_eV": null, "lower_mark_eV": null, "upper_mark_eV": -1.7}, "Pu 5f": {"electrons_per_atom": 5.2, "centre_eV": -1.31, "lower_mark_eV": -2.3, "upper_mark_eV": -0.4}, "Se 4p": {"electrons_per_atom": 4.6, "centre_eV": -2.47, "lower_mark_eV": -3.8, "upper_mark_eV": -1.2}}, "states_at_the_fermi_level_per_eV_per_atom": 0.62, "mean_states_per_eV_per_atom_in_ranges_from_the_fermi_level": {"−1.5 to 0 eV": 0.81, "−0.3 to 0 eV": 0.33, "0 to 0.3 eV": 0.33, "0 to 1.5 eV": 0.42}, "shares_at_the_fermi_level_percent": {"Pu 5f": 89, "Se 4p": 7, "Pu 6d": 2, "Cr 3d": 1, "the rest": 1}, "states_at_the_fermi_level_per_eV_per_atom_of_its_element": {"Cr 3d": 0.088, "Pu 6d": 0.071, "Pu 5f": 3.03, "Se 4p": 0.074}}, "ground_state": {"method": "r²SCAN+rVV10", "program": "our DFT code", "energy_above_hull_meV_per_atom": 58, "magnetic_order": "ferromagnetic", "kind_of_order_is_decided_in_this_method": false}, "notes_on_the_results": {"notes": ["Part of Pu 6d lies far down, among the s bands, which pull its lower mark down to −12.7 eV, and can pull its centre too, which comes out at −4.63 eV, so neither is given as a value.", "Within 1.5 eV of the Fermi level the density of states, per eV and atom and averaged over about 0.1 eV, is highest (1.92) at −1.30 eV. It stays above half of that from −2.63 to −0.88 eV, which reaches beyond those 1.5 eV. Unaveraged, it is under 0.002, as in a gap or a very light band, from about −0.47 to −0.12 eV.", "The remaining notes are on the crystal's structure and ground state.", "The ground state's moments on plutonium are the spins alone, without the orbital moments that spin–orbit coupling brings. The real moments on plutonium, and their order, may be quite different, or they may vanish.", "The magnetic order is undecided, since the lowest states are too close to rank with confidence.", "The ground state's Fermi level lies less than 0.1 eV above a gap of about 0.4 eV, with 1 electron between them for every 11 atoms. r²SCAN puts the filled 5f levels of plutonium too high and the empty ones too low, which can close a gap, and then makes its magnetic order unreliable."]}, "run_times": {"this_property": ["Our DFT code, r²SCAN+rVV10 single point with density of states (11 atoms, 180 k-points, 968-point k-mesh for the density of states, spin-polarised): 3.8 min on 16 vCPUs (Intel Xeon)."]}}